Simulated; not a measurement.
{"title": "Selective deposition: binding and first reactions of CF₃C₂H₄SH [3,3,3-trifluoropropanethiol] on amorphous SiO₂ with 4.1 OH per nm²", "notation": "A star marks what is bound to the surface.", "series": [{"series": "Selective deposition: CF₃C₂H₄SH [3,3,3-trifluoropropanethiol] on each surface", "what_changes": "the surface"}, {"series": "Selective deposition: each inhibitor on amorphous SiO₂ with 4.1 OH per nm²", "what_changes": "the inhibitor"}], "method": {"slab": "The slab was cut from a glass that the learned potential PET-MAD-S 1.6 quenched from the melt, and that r²SCAN+rVV10 relaxed to zero stress. Its lower part is held, and the cut bonds there are capped with H or OH. That potential chose which silanols to condense, and annealed the top, and r²SCAN+rVV10 then chose among several forms. For this record DFT relaxed all but the 34 held atoms of the slab's 101 (Si₂₉H₁₂O₆₀), in a periodic cell of 12.05 by 12.04 Å at 91° (1.45 nm²) that is 30 Å high.", "dft": "Plane-wave PAW DFT, with a cutoff of 570 eV (around which the plane waves fade out), the Γ point alone, Gaussian smearing of 0.01 eV and a dipole correction. Each gas is one molecule in a box, at the same cutoff. Structures were converged on r²SCAN+rVV10's own forces, to 0.03 eV/Å unless a doubt says otherwise, by our optimiser, in which a learned potential only chooses the next point. Each energy is then a single point with a search for lower electronic states, magnetic ones included. The values in HSE06-D3(BJ), optB88-vdW, rev-vdW-DF2 and ωB97M-V are such single points on r²SCAN+rVV10's structures, and not those methods' own minima or saddles.", "search_for_poses": "Poses of the whole molecule were proposed by the learned potential PET-MAD-S 1.6.0 and another learned potential, from 240 starts and by brief heating. DFT relaxed 7 of the lowest. The bound state is the lowest that stayed whole, of those and of the reactions' own starts, and a lower one may exist.", "search_for_reactions": "The sorts of reaction were chosen by rule, from the molecule's groups and the face's sites. Each was searched with the potential PET-MAD (PET-MAD-S 1.6, learned from r²SCAN without spin), with D3(BJ) added, from many docked starts at a few sites of each kind and from the lowest poses, by climbing from half-made bonds and by driving them. A second search with a learned potential proposed further paths. DFT followed the likeliest paths of the likeliest sorts, going by their tops and by how firmly their products are held. A product is its own path's, and a lower one may lie at another site. A saddle has a negative curvature in DFT, and was followed down on both sides. No barrier was searched for between the gas, the bound state and a path's own start. A lower path, or another reaction altogether, may exist.", "warnings": "The optimiser's points go through the program's interface for dynamics, which can warn of a trajectory's energy whenever the search jumps to an unrelated structure. A real change of electronic state at a given structure shows against its single point, and is then listed as a doubt.", "states": "All of these are r²SCAN+rVV10's, unless a key names another method. An atom's number is its place in the cell, and a bonded neighbour is any atom within about 1.3 times the sum of the covalent radii, which at a saddle can be a mere contact. Energies count from the surface before the step, with any arriving gas far away. An imaginary wavenumber is from DFT's curvature along a direction that the optimiser's model gave, so its size is a lower limit. A slab's gap and edges are those of the whole thin slab at its k-points, surface states and underside included, so they aren't the material's own. Where a molecule has no bound empty level, its LUMO is a state of its box. The dipole is the whole cell's, and is positive where its positive end is on top. Positions are those of the molecule and the atoms that hold it, with the vacuum along +z."}, "known_errors": ["This method's transition states missed our check against measurements: r²SCAN+rVV10 put 18 of 19, mostly of small molecules on silicon and metals, lower against the gas than experiments do, and was off by 0.38 eV on average (76% of their mean size, or 3.7 decades in a rate at 250 °C), and rev-vdW-DF2 by 0.30 eV (59%). A second check judged r²SCAN+rVV10's mean errors by pass marks that we fixed beforehand. Its measurements are mostly of small molecules, and its desorptions mostly of weakly bound ones, near 200 K. The 55 free-energy barriers to desorption from metals were 22% off, mostly too high, which passes, but is no better than guessing one value for all (rev-vdW-DF2 was 30% off, mostly too low, and misses). Without Au and Ag r²SCAN+rVV10's error is 32%, which would miss. The 31 on bare oxides and graphite were 18% off, which passes (rev-vdW-DF2 was 29% off, and misses). The 20 prefactors of desorption were 1.5 decades off, mostly too high, which only just passes, but is no better than guessing one value for all. The 16 free-energy barriers to a first reaction on metals were 26% off, mostly too low, which misses (rev-vdW-DF2 was 26% off, mostly too low, and misses). The 14 free-energy barriers to a layer's decomposition on metals were 51% off, mostly too high, which misses, and is no better than guessing one value for all (rev-vdW-DF2 was 50% off, and misses). The worst was four times too high, in a perfect layer that left its fragments no free site, and 3 more layers gave no value. The 10 chances that a precursor reacts at a collision were 4.2 decades off, too high in 8, which misses, and is no better than guessing one value for all (rev-vdW-DF2 was 4.0 decades off, too high in 8, and misses). About half of those references are our estimates from the dose that saturates a face, whereas the calculation is for its best site. The 12 chances that H₂ or CH₄ reacts at a collision with a metal were 1.6 decades off, too high in 12, which passes (rev-vdW-DF2 was 1.0 decades off, too high in 10, and passes). The 43 full layers' densities were 27% off, which misses. On metals the outcome was right for 42 of 43 molecules that react on heating, and 18 of 27 that leave whole, which misses. Another 5 of its slowest cases hadn't ended. No rate was checked for a precursor of Mo, Ru or Hf, on a native oxide, or for any precursor on a layer.", "In r²SCAN+rVV10, 39 bound states moved by 0.02 eV on average (1% of the binding), and by 0.2 eV at most. The tops of 34 fastest reactions moved by 0.11 eV (11% of the barrier): four were lower by 0.1 to 0.5 eV, and three were higher, the worst by 0.8 and 1.2 eV. Once a slower reaction's top fell by 0.5 eV, which made it the fastest. Both searches share their potentials and their rules for sites, so they can miss the same path.", "Outside the rates, energies are electronic ones, extrapolated to no smearing, with no zero-point, thermal or entropy terms and no spin–orbit coupling. They hold for this slab and coverage, and the slab's size wasn't varied for this case.", "The face is one ideal slab, without steps, defects or impurities other than any that its description names, and it carries one such molecule in each cell.", "These are calculated steps on ideal slabs, and no forecast of whether or where a film grows, even where the methods agree. A rule that we built on such steps called 22 of 50 published cases of selective deposition rightly (44%), where always saying “no selectivity” gets 25.", "The SiO₂ slab isn't in its lowest form. The values here count from the slab as it was prepared, unless they say otherwise."], "doubts": ["This is one patch of 1.5 nm² of one glass, whose sites differ from each other and from other patches'. It has strained small rings, and hollows about 5 Å deep."], "binding": {"value": {"quantity": "adsorption energy, which is negative where it binds. With its sign turned it's the barrier to desorption, if none lies in the way of adsorption", "eV": {"r²SCAN+rVV10": -0.82, "HSE06-D3(BJ)": -0.76, "optB88-vdW": -0.95, "rev-vdW-DF2": -0.69, "ωB97M-V": -0.84}, "agreement": "The slab's 5 methods with dispersion agree on the sign, and span 0.26 eV, or 32% of r²SCAN+rVV10's value."}, "relaxed_poses_above_the_lowest_in_r²SCAN+rVV10_eV": "0.00, 0.01, 0.03, 0.03, 0.03, 0.07, 0.08. These are the relaxations' own energies, before any search for a lower magnetic state.", "held_by": "1 hydrogen bond between its S and the face's H and 1 hydrogen bond between its F and the face's H", "shortest_distances_Å": {"its S to the face's H": 2.38, "its F to the face's H": 2.13}, "states": {"the surface alone": {"bonded_neighbours_Å": {"H93": "O92 0.96", "H101": "O100 0.96"}, "bader_charges_e": {"H93": 0.61, "H101": 0.62}, "gap_eV": {"r²SCAN+rVV10": 6.22, "HSE06-D3(BJ)": 7.34}, "band_edges_from_the_vacuum_eV": {"r²SCAN+rVV10": {"highest_filled": -8.15, "lowest_empty": -1.93}, "HSE06-D3(BJ)": {"highest_filled": -9.09, "lowest_empty": -1.75}}, "dipole_e_Å": -0.49}, "the free molecule": {"bonded_neighbours_Å": {"F102": "C103 1.35", "S108": "H113 1.34, C107 1.82"}, "bader_charges_e": {"F102": -0.67, "S108": 0.03}, "homo_lumo_gap_eV": {"r²SCAN+rVV10": 5.52, "HSE06-D3(BJ)": 6.07}}, "the bound molecule": {"bonded_neighbours_Å": {"H93": "O92 0.97", "H101": "O100 0.96", "F102": "C103 1.37", "S108": "H113 1.34, C107 1.82"}, "bader_charges_e": {"H93": 0.61, "H101": 0.63, "F102": -0.68, "S108": -0.01, "sum over the atoms from the gas": 0.02}, "gap_eV": {"r²SCAN+rVV10": 4.85, "HSE06-D3(BJ)": 5.68}, "dipole_e_Å": -0.49}}, "vibrations": {"method": "r²SCAN+rVV10, harmonic, with imaginary wavenumbers written as negative", "moving_atoms": "C3H6F3S", "zero_point_energy_less_the_reactants_eV": 0.03, "wavenumbers_per_cm": [3729, 3123, 3102, 3057, 3046, 2660, 1475, 1459, 1379, 1329, 1288, 1245, 1229, 1117, 1106, 1048, 983, 873, 841, 824, 757, 721, 635, 542, 535, 385, 377, 368, 302, 264, 167, 120, 96, 73, 65, 62, 44, 34, 24]}, "positions_Å": "O92 -0.95 0.94 15.87; H93 -0.07 0.56 15.96; O100 -0.47 5.23 15.85; H101 0.43 5.09 16.17; F102 2.52 5.15 15.80; C103 3.72 4.49 15.82; F104 4.14 4.43 14.54; F105 4.58 5.29 16.48; C106 3.60 3.14 16.47; C107 2.59 2.26 15.74; S108 2.20 0.74 16.66; H109 3.29 3.31 17.50; H110 4.59 2.69 16.47; H111 2.94 2.00 14.74; H112 1.63 2.77 15.63; H113 3.29 0.04 16.31"}, "reactions": [{"sort": "condensation of its S–H with the face's O–H group", "equation": "OH* + CF₃C₂H₄SH → C₃H₄F₃S* + H₂O", "reacting_bonds": {"where_the_path's_search_began": "in place of an OH bonded to one Si", "bonds_to_form": ["H113–O94", "Si72–S108"], "bonds_to_break": ["S108–H113", "Si72–O94"]}, "outcome": "Two saddles were found on the path.", "doubts": ["Some of these results are doubtful; see the notes after them."], "clusters": "A value “on a cluster” is the slab's in ωB97M-V, plus the named method's less ωB97M-V's on C3H9F3O4SSi, which is cut from each structure around the reacting atoms, with H on its 2 cut bonds. A gas is its own cluster. Those runs are the DFT code's, all-electron and scalar-relativistic, with the functionals in x2c-TZVPPall with added diffuse functions, and with no counterpoise correction. CCSD(T) is on restricted Hartree–Fock orbitals, with a frozen core and frozen natural orbitals, in x2c-TZVPPall, and MP2 adds the step to x2c-QZVPPall with diffuse functions, without extrapolating. Whatever the cluster leaves out, such as most of a molecule's binding by dispersion, stays the hybrid's. As a test of the cut, the change from r²SCAN+rVV10 to ωB97M-V in the barrier differs by 0.01 eV between cluster and slab, or 1% of that value.", "values": [{"quantity": "barrier, from the bound molecule to the highest saddle", "eV": {"r²SCAN+rVV10": 1.49, "HSE06-D3(BJ)": 1.43, "optB88-vdW": 1.44, "rev-vdW-DF2": 1.39, "ωB97M-V": 1.61}, "agreement": "The slab's 5 methods with dispersion span 0.22 eV, or 15% of r²SCAN+rVV10's value."}, {"quantity": "energy of the highest saddle, from the reactants apart", "eV": {"r²SCAN+rVV10": 0.67, "CCSD(T) on a cluster": 0.89, "HSE06-D3(BJ)": 0.67, "optB88-vdW": 0.49, "rev-vdW-DF2": 0.71, "ωB97M-V": 0.77}, "agreement": "The slab's 5 methods with dispersion agree on the sign, and span 0.28 eV, or 42% of r²SCAN+rVV10's value."}, {"quantity": "reaction energy with all the products on the surface, from the reactants apart", "eV": {"r²SCAN+rVV10": 0.13, "CCSD(T) on a cluster": 0.18, "HSE06-D3(BJ)": 0.21, "optB88-vdW": 0.02, "rev-vdW-DF2": 0.27, "ωB97M-V": 0.12}, "agreement": "The slab's 5 methods with dispersion agree on the sign, and span 0.25 eV, or 192% of r²SCAN+rVV10's value."}, {"quantity": "reaction energy with the by-product in the gas, from the reactants apart", "eV": {"r²SCAN+rVV10": 0.35, "CCSD(T) on a cluster": 0.34, "HSE06-D3(BJ)": 0.29, "optB88-vdW": 0.17, "rev-vdW-DF2": 0.34, "ωB97M-V": 0.3}, "agreement": "The slab's 5 methods with dispersion agree on the sign, and span 0.18 eV, or 51% of r²SCAN+rVV10's value."}, {"quantity": "desorption energy of the by-product, which includes the surface's relaxation afterwards, with no barrier searched for", "eV": {"r²SCAN+rVV10": 0.22, "CCSD(T) on a cluster": 0.16, "HSE06-D3(BJ)": 0.08, "optB88-vdW": 0.15, "rev-vdW-DF2": 0.07, "ωB97M-V": 0.18}, "agreement": "The slab's 5 methods with dispersion agree on the sign, and span 0.15 eV, or 68% of r²SCAN+rVV10's value."}], "states": [{"state": "the path's start", "is": "a minimum", "energy_eV": -0.7, "lengths_Å": {"H113–O94": 2.23, "Si72–S108": 4.21, "S108–H113": 1.34, "Si72–O94": 1.61}, "bonded_neighbours_Å": {"Si72": "O94 1.61, O96 1.63, O70 1.63, O60 1.64", "O94": "H95 0.97, Si72 1.61", "S108": "H113 1.34, C107 1.83", "H113": "S108 1.34"}, "bader_charges_e": {"Si72": 3.34, "O94": -1.48, "S108": -0.01, "H113": 0.02, "sum over the atoms from the gas": -0.01}, "gap_eV": {"r²SCAN+rVV10": 3.79, "HSE06-D3(BJ)": 4.61}, "dipole_e_Å": -0.79}, {"state": "saddle 1", "is": "a saddle", "energy_eV": 0.64, "lengths_Å": {"H113–O94": 1.14, "Si72–S108": 2.54, "S108–H113": 1.7, "Si72–O94": 1.73}, "angles_deg": {"S108–H113–O94": 131, "Si72–O94–H113": 95, "H113–S108–Si72": 57, "O94–Si72–S108": 72}, "imaginary_wavenumber_per_cm": 675, "bonded_neighbours_Å": {"Si72": "O96 1.64, O60 1.65, O70 1.69, O94 1.73, S108 2.54", "O94": "H95 0.99, H113 1.14, Si72 1.73", "S108": "H113 1.70, C107 1.82, Si72 2.54", "H113": "O94 1.14, S108 1.70"}, "bader_charges_e": {"Si72": 3.27, "O94": -1.4, "S108": -0.54, "H113": 0.52}, "gap_eV": {"r²SCAN+rVV10": 4.25, "HSE06-D3(BJ)": 5.02}, "dipole_e_Å": -0.73}, {"state": "intermediate 1", "is": "a minimum", "energy_eV": 0.56, "lengths_Å": {"H113–O94": 1.0, "Si72–S108": 2.35, "S108–H113": 2.07, "Si72–O94": 1.82}}, {"state": "saddle 2", "is": "a saddle", "energy_eV": 0.67, "lengths_Å": {"H113–O94": 0.97, "Si72–S108": 2.3, "S108–H113": 2.26, "Si72–O94": 1.97}, "angles_deg": {"S108–H113–O94": 105, "Si72–O94–H113": 110, "H113–S108–Si72": 66, "O94–Si72–S108": 77}, "imaginary_wavenumber_per_cm": 27, "bonded_neighbours_Å": {"Si72": "O60 1.65, O96 1.66, O70 1.68, O94 1.97, S108 2.30", "O94": "H113 0.97, H95 0.98, Si72 1.97", "S108": "C107 1.84, Si72 2.30", "H113": "O94 0.97"}, "bader_charges_e": {"Si72": 3.22, "O94": -1.31, "S108": -0.68, "H113": 0.62}, "gap_eV": {"r²SCAN+rVV10": 4.34, "HSE06-D3(BJ)": 5.17}, "dipole_e_Å": -0.64}, {"state": "the path's end", "is": "a minimum", "energy_eV": 0.13, "lengths_Å": {"H113–O94": 0.96, "Si72–S108": 2.13, "S108–H113": 3.39, "Si72–O94": 3.12}, "bonded_neighbours_Å": {"Si72": "O60 1.61, O70 1.63, O96 1.64, S108 2.13", "O94": "H113 0.96, H95 0.97", "S108": "C107 1.85, Si72 2.13", "H113": "O94 0.96"}, "bader_charges_e": {"Si72": 3.23, "O94": -1.22, "S108": -0.76, "H113": 0.58}, "gap_eV": {"r²SCAN+rVV10": 5.16, "HSE06-D3(BJ)": 5.99}, "dipole_e_Å": -0.4}, {"state": "the surface after the step", "is": "a minimum", "lengths_Å": {"Si72–S108": 2.13}, "bonded_neighbours_Å": {"Si72": "O60 1.62, O96 1.63, O70 1.64, S108 2.13", "S108": "C107 1.85, Si72 2.13"}, "bader_charges_e": {"Si72": 3.22, "S108": -0.76}, "gap_eV": {"r²SCAN+rVV10": 5.02, "HSE06-D3(BJ)": 5.84}, "band_edges_from_the_vacuum_eV": {"r²SCAN+rVV10": {"highest_filled": -7.09, "lowest_empty": -2.07}, "HSE06-D3(BJ)": {"highest_filled": -7.68, "lowest_empty": -1.85}}, "dipole_e_Å": -0.63}, {"state": "the leaving gas", "is": "a molecule of H₂O", "lengths_Å": {"H113–O94": 0.96}, "bonded_neighbours_Å": {"O94": "H113 0.96, H95 0.96", "H113": "O94 0.96"}, "bader_charges_e": {"O94": -1.14, "H113": 0.57}, "homo_lumo_gap_eV": {"r²SCAN+rVV10": 7.22, "HSE06-D3(BJ)": 7.97}}], "positions_Å": {"saddle 2": "O60 7.90 5.97 13.11; O70 9.67 6.88 14.86; Si72 8.24 6.01 14.72; O94 7.51 7.78 15.20; H95 7.70 8.71 14.92; O96 8.86 4.53 15.13; F102 2.41 5.11 15.59; C103 3.20 4.01 15.76; F104 3.73 4.12 16.99; F105 2.36 2.95 15.78; C106 4.23 3.86 14.68; C107 5.08 5.10 14.40; S108 6.26 5.48 15.76; H109 3.68 3.61 13.77; H110 4.84 3.00 14.95; H111 4.44 5.96 14.23; H112 5.65 4.92 13.49; H113 6.59 7.69 15.47", "the surface after the step": "O60 8.01 5.90 13.00; O70 9.68 6.78 14.91; Si72 8.51 5.71 14.53; O96 9.18 4.22 14.67; F102 3.24 6.70 16.32; C103 3.58 5.41 16.45; F104 4.26 5.29 17.60; F105 2.41 4.72 16.62; C106 4.33 4.87 15.26; C107 5.41 5.78 14.72; S108 6.86 6.00 15.85; H109 3.59 4.73 14.46; H110 4.72 3.88 15.53; H111 5.01 6.78 14.54; H112 5.76 5.38 13.78"}, "notes_on_the_results": {"doubts": ["Its top has no imaginary vibration among the atoms that were moved, so it's very flat, or needs more of the face to move."]}}, {"sort": "scission of its S–H bond", "equation": "CF₃C₂H₄SH → C₃H₄F₃S* + H*, by S–H scission, opening one of the face's Si–O bonds", "reacting_bonds": {"where_the_path's_search_began": "with the molecule's H brought to an O atom bonded to two Si, and its S to a Si atom bonded to four O, across the bond between those", "bonds_to_form": ["H113–O89", "S108–Si62"], "bonds_to_break": ["S108–H113", "O89–Si62"]}, "outcome": "One saddle was found on the path. Another proposed path has a saddle 0.16 eV lower in r²SCAN+rVV10, but was passed over, as its product was poorer or its other stages higher or not found.", "clusters": "A value “on a cluster” is the slab's in ωB97M-V, plus the named method's less ωB97M-V's on C3H11F3O4SSi2, which is cut from each structure around the reacting atoms, with H on its 6 cut bonds. A gas is its own cluster. Those runs are the DFT code's, all-electron and scalar-relativistic, with the functionals in x2c-TZVPPall with added diffuse functions, and with no counterpoise correction. CCSD(T) is on restricted Hartree–Fock orbitals, with a frozen core and frozen natural orbitals, in x2c-TZVPPall, and MP2 adds the step to x2c-QZVPPall with diffuse functions, without extrapolating. Whatever the cluster leaves out, such as most of a molecule's binding by dispersion, stays the hybrid's. As a test of the cut, the change from r²SCAN+rVV10 to ωB97M-V in the barrier differs by 0.04 eV between cluster and slab, or 3% of that value.", "values": [{"quantity": "barrier, from the bound molecule to the highest saddle", "eV": {"r²SCAN+rVV10": 1.58, "HSE06-D3(BJ)": 1.53, "optB88-vdW": 1.61, "rev-vdW-DF2": 1.5, "ωB97M-V": 1.79}, "agreement": "The slab's 5 methods with dispersion span 0.29 eV, or 18% of r²SCAN+rVV10's value."}, {"quantity": "energy of the highest saddle, from the reactants apart", "eV": {"r²SCAN+rVV10": 0.76, "CCSD(T) on a cluster": 1.04, "HSE06-D3(BJ)": 0.77, "optB88-vdW": 0.66, "rev-vdW-DF2": 0.81, "ωB97M-V": 0.96}, "agreement": "The slab's 5 methods with dispersion agree on the sign, and span 0.30 eV, or 39% of r²SCAN+rVV10's value."}, {"quantity": "reaction energy with all the products on the surface, from the reactants apart", "eV": {"r²SCAN+rVV10": -0.5, "CCSD(T) on a cluster": -0.43, "HSE06-D3(BJ)": -0.5, "optB88-vdW": -0.51, "rev-vdW-DF2": -0.26, "ωB97M-V": -0.48}, "agreement": "The slab's 5 methods with dispersion agree on the sign, and span 0.25 eV, or 50% of r²SCAN+rVV10's value."}], "states": [{"state": "the saddle", "is": "a saddle", "energy_eV": 0.76, "lengths_Å": {"H113–O89": 1.21, "S108–Si62": 2.47, "S108–H113": 1.63, "O89–Si62": 1.81}, "angles_deg": {"S108–H113–O89": 131, "Si62–O89–H113": 91, "H113–S108–Si62": 60, "O89–Si62–S108": 73}, "imaginary_wavenumber_per_cm": 958, "bonded_neighbours_Å": {"Si62": "O68 1.63, O56 1.64, O49 1.67, O89 1.81, S108 2.47", "O89": "H113 1.21, Si75 1.66, Si62 1.81", "S108": "H113 1.63, C107 1.82, Si62 2.47", "H113": "O89 1.21, S108 1.63"}, "bader_charges_e": {"Si62": 3.26, "O89": -1.56, "S108": -0.56, "H113": 0.48, "sum over the atoms from the gas": -0.01}, "gap_eV": {"r²SCAN+rVV10": 5.26, "HSE06-D3(BJ)": 6.07}, "dipole_e_Å": -0.62}, {"state": "the path's end", "is": "a minimum", "energy_eV": -0.5, "lengths_Å": {"H113–O89": 0.97, "S108–Si62": 2.12, "S108–H113": 3.72, "O89–Si62": 3.38}, "bonded_neighbours_Å": {"Si62": "O56 1.59, O68 1.62, O49 1.66, S108 2.12", "O89": "H113 0.97, Si75 1.61", "S108": "C107 1.85, Si62 2.12", "H113": "O89 0.97"}, "bader_charges_e": {"Si62": 3.22, "O89": -1.52, "S108": -0.78, "H113": 0.66, "sum over the atoms from the gas": -0.03}, "gap_eV": {"r²SCAN+rVV10": 5.08, "HSE06-D3(BJ)": 5.85}, "dipole_e_Å": -0.68}]}], "rates": {"about": "Rates are by transition-state theory, from each named method's energies on r²SCAN+rVV10's structures, with a value for each temperature. The spread is the range of the methods' logarithms. rev-vdW-DF2 and optB88-vdW are close kin, so their agreement shows little. Gases are ideal, with their translation, rigid rotation, symmetry number and spin. Calculated vibrations are r²SCAN+rVV10's harmonic ones, of the whole molecule and of the surface's light atoms that it engages. A small imaginary one counts as real, and any under 50 cm⁻¹ is raised to that. Estimated vibrations come from a rule of ours, which turns a gas's rigid motions into soft vibrations and is fitted to calculated ones, so their prefactors are only typical ones. On 919 calculated states, most of them outside that fit, it misses the free energy's thermal part by 12% on average (about 13-fold in a rate at 280 °C), and by far more with bulky ligands, so it's shifted to match a like calculated state where there is one. Every site is taken to cover 0.2 nm², to match the calculated one, to ignore its neighbours and to trap each molecule that strikes it while it's empty. Desorption follows from that by detailed balance. “At once” marks a constant over kT/h, about 10¹³ s⁻¹, where this theory fails and no spread is given. A reaction's rate is how fast an unreacted site is converted for good, if that were its only reaction. A product can fall back until its by-product leaves, or until a further step uses it up, which is assumed to take a second. Only the time that a site spends unreacted is counted, so a rate can exceed that step's. The rate includes the wait for a molecule, so it can't exceed the collisions, and methods that all reach that limit may still differ on the barrier. Tunnelling, other conformers and a weakly bound molecule's free gliding are left out, so the spread isn't the whole error. These are single steps on an ideal face, and not rates of growth.", "celsius": [150, 250, 350, 450], "gas_pressure_Pa": 10, "log10_collisions_with_a_site_per_second": [4.4, 4.3, 4.3, 4.2], "the_whole_molecule": {"vibrations": "calculated", "entropy_of_adsorption_J_per_mol_K_at_250_C_and_1_bar": -177, "desorption": {"log10_prefactor_per_second_at_250_C": 17.4, "arrhenius_activation_energy_eV_at_250_C": {"r²SCAN+rVV10": 0.71, "rev-vdW-DF2": 0.57, "optB88-vdW": 0.84, "HSE06-D3(BJ)": 0.65, "ωB97M-V": 0.73}, "log10_rate_constant_per_second": {"r²SCAN+rVV10": [8.9, 10.6, 11.6, 12.4], "rev-vdW-DF2": [10.5, 11.8, 12.7, "at once"], "optB88-vdW": [7.3, 9.2, 10.5, 11.4], "HSE06-D3(BJ)": [9.6, 11.1, 12.1, 12.8], "ωB97M-V": [8.7, 10.4, 11.5, 12.2], "spread": [3.2, 2.6, 2.2, null]}}, "log10_share_of_sites_taken_if_it_did_not_react": {"r²SCAN+rVV10": [-4.6, -6.3, -7.4, -8.2], "rev-vdW-DF2": [-6.1, -7.5, -8.4, -9.1], "optB88-vdW": [-2.9, -4.9, -6.3, -7.2], "HSE06-D3(BJ)": [-5.2, -6.8, -7.8, -8.5], "ωB97M-V": [-4.3, -6.1, -7.2, -8.0], "spread": [3.2, 2.6, 2.1, 1.9]}}, "reactions": [{"equation": "OH* + CF₃C₂H₄SH → C₃H₄F₃S* + H₂O", "vibrations": "calculated and estimated", "over_its_transition_state_from_the_bound_molecule": {"log10_prefactor_per_second_at_250_C": 12.0, "arrhenius_activation_energy_eV_at_250_C": {"r²SCAN+rVV10": 1.46, "rev-vdW-DF2": 1.37, "optB88-vdW": 1.42, "HSE06-D3(BJ)": 1.4, "ωB97M-V": 1.58}, "log10_rate_constant_per_second": {"r²SCAN+rVV10": [-5.4, -2.1, 0.2, 1.8], "rev-vdW-DF2": [-4.3, -1.2, 0.9, 2.4], "optB88-vdW": [-4.9, -1.7, 0.5, 2.1], "HSE06-D3(BJ)": [-4.7, -1.5, 0.6, 2.2], "ωB97M-V": [-6.9, -3.3, -0.8, 1.0], "spread": [2.6, 2.1, 1.7, 1.4]}}, "log10_reverse_rate_constant_per_second": {"r²SCAN+rVV10": [7.5, 8.5, 9.1, 9.6], "rev-vdW-DF2": [8.7, 9.4, 9.9, 10.3], "optB88-vdW": [8.3, 9.1, 9.7, 10.1], "HSE06-D3(BJ)": [8.5, 9.3, 9.8, 10.2], "ωB97M-V": [6.2, 7.4, 8.2, 8.9], "spread": [2.5, 2.0, 1.7, 1.4]}, "desorption_of_its_by_product": "at once", "log10_chance_that_a_colliding_molecule_reacts_before_it_leaves": {"r²SCAN+rVV10": [-14.4, -12.7, -11.5, -10.6], "rev-vdW-DF2": [-14.8, -13.0, -11.8, -10.9], "optB88-vdW": [-12.2, -10.9, -10.0, -9.3], "HSE06-D3(BJ)": [-14.3, -12.6, -11.4, -10.6], "ωB97M-V": [-15.6, -13.6, -12.3, -11.3], "spread": [3.4, 2.7, 2.3, 2.0]}, "log10_rate_per_site_per_second_if_it_were_the_only_reaction": {"r²SCAN+rVV10": [-10.0, -8.4, -7.2, -6.4], "rev-vdW-DF2": [-10.5, -8.7, -7.5, -6.6], "optB88-vdW": [-7.9, -6.6, -5.8, -5.1], "HSE06-D3(BJ)": [-10.0, -8.3, -7.2, -6.3], "ωB97M-V": [-11.2, -9.3, -8.0, -7.1], "spread": [3.3, 2.7, 2.2, 2.0]}}, {"equation": "CF₃C₂H₄SH → C₃H₄F₃S* + H*, by S–H scission, opening one of the face's Si–O bonds", "note": "By r²SCAN+rVV10 at 250 °C its product mostly falls back, so its rate rests on the assumed further step, and would be higher if that is quicker.", "vibrations": "calculated and estimated", "over_its_transition_state_from_the_bound_molecule": {"log10_prefactor_per_second_at_250_C": 12.0, "log10_rate_constant_per_second": {"r²SCAN+rVV10": [-5.9, -2.5, -0.2, 1.5], "rev-vdW-DF2": [-4.9, -1.7, 0.5, 2.1], "optB88-vdW": [-6.3, -2.8, -0.4, 1.3], "HSE06-D3(BJ)": [-5.3, -2.0, 0.2, 1.9], "ωB97M-V": [-8.5, -4.6, -1.9, 0.0], "spread": [3.6, 2.9, 2.4, 2.1]}}, "log10_rate_per_site_per_second_if_it_were_the_only_reaction": {"r²SCAN+rVV10": [-10.5, -9.8, -10.5, -11.0], "rev-vdW-DF2": [-11.7, -12.1, -12.5, -12.7], "optB88-vdW": [-9.3, -9.7, -10.4, -10.9], "HSE06-D3(BJ)": [-10.5, -9.8, -10.5, -11.0], "ωB97M-V": [-12.8, -10.7, -10.6, -11.1], "spread": [3.5, 2.4, 2.1, 1.8]}}]}, "run_times": ["placing of the adsorbate's starts, by geometry alone: 4 s on 4 vCPUs (AMD EPYC).", "relaxations with a learned potential, and not DFT, 2 runs (113 atoms): 1 to 52 s each on one shared H100.", "anneals by molecular dynamics, and relaxations with a learned potential, and not DFT, 3 runs (110 to 113 atoms): 30 to 67 s each on one shared H100.", "search for poses with the learned potential PET-MAD-S 1.6.0 and D3 (113 atoms): 2,137 s on 16 vCPUs (AMD EPYC).", "r²SCAN+rVV10 relaxation, with the learned potential PET-MAD choosing the steps, 13 runs (101 to 113 atoms): 41 to 128 s each on 16 vCPUs (AMD EPYC, Intel Xeon).", "r²SCAN+rVV10 single point, with a search for lower electronic states, 15 runs (101 to 113 atoms): 42 to 173 s each on 16 vCPUs (AMD EPYC, Intel Xeon).", "r²SCAN+rVV10 relaxation of a molecule in the DFT code, with the learned potential PET-MAD choosing the steps, 2 runs (3 to 12 atoms): 29 to 66 s each on 8 vCPUs (AMD EPYC, Intel Xeon).", "r²SCAN+rVV10 single point of a molecule in the DFT code, with a search for lower electronic states, 2 runs (3 to 12 atoms): 38 to 63 s each on 8 vCPUs (AMD EPYC, Intel Xeon).", "search for the step's paths with the learned potential PET-MAD and D3(BJ), 2 runs (113 atoms): 5,079 to 5,578 s each on 16 vCPUs (AMD EPYC).", "first guesses at the step's saddles with the learned potential PET-MAD and D3(BJ), 2 runs (113 atoms): 313 to 664 s each on 16 vCPUs (AMD EPYC, Intel Xeon).", "searches for saddles and their ends with a learned potential, and not DFT, 6 runs (113 atoms): 20 to 340 s each on one shared H100.", "turning groups about their bonds, with no energies, 2 runs: 2 s each on 4 vCPUs (AMD EPYC).", "checks of the proposed structures with the learned potential PET-MAD and D3(BJ), 2 runs (113 atoms): 187 to 267 s each on 8 vCPUs (AMD EPYC).", "r²SCAN+rVV10 search for saddles and their ends in the DFT code, with the learned potential PET-MAD choosing the steps, 2 runs (113 atoms): 1,062 to 1,618 s each on 32 vCPUs (Intel Xeon).", "rev-vdW-DF2 single point of a molecule in the DFT code, with a search for lower electronic states, 2 runs (3 to 12 atoms): 25 to 45 s each on 8 vCPUs (AMD EPYC, Intel Xeon).", "optB88-vdW single point of a molecule in the DFT code, with a search for lower electronic states, 2 runs (3 to 12 atoms): 23 to 43 s each on 8 vCPUs (AMD EPYC, Intel Xeon).", "HSE06-D3(BJ) single point of a molecule in the DFT code, with a search for lower electronic states, 2 runs (3 to 12 atoms): 48 to 150 s each on 8 vCPUs (Intel Xeon).", "ωB97M-V single point of a molecule in the DFT code, with a search for lower electronic states, 2 runs (3 to 12 atoms): 144 to 319 s each on 8 vCPUs (Intel Xeon).", "rev-vdW-DF2 single point, with a search for lower electronic states, 2 runs (101 to 113 atoms): 43 to 46 s each on 16 vCPUs (AMD EPYC).", "optB88-vdW single point, with a search for lower electronic states, 2 runs (101 to 113 atoms): 29 to 50 s each on 16 vCPUs (AMD EPYC).", "HSE06-D3(BJ) single point, with a search for lower electronic states (101 atoms): 14 s on one H200.", "ωB97M-V single point, with a search for lower electronic states (101 atoms): 24 s on one H200.", "rev-vdW-DF2 single points on 5 structures in the DFT code, with a search for lower electronic states (113 atoms): 246 s on 16 vCPUs (AMD EPYC).", "optB88-vdW single points on 5 structures in the DFT code, with a search for lower electronic states (113 atoms): 204 s on 16 vCPUs (AMD EPYC).", "HSE06-D3(BJ) single points on 5 structures in the DFT code, with a search for lower electronic states (113 atoms): 2,730 s on 16 vCPUs (Intel Xeon).", "ωB97M-V single points on 5 structures in the DFT code, with a search for lower electronic states (113 atoms): 2,237 s on 16 vCPUs (AMD EPYC).", "rev-vdW-DF2 single points on 3 structures in the DFT code, with a search for lower electronic states (113 atoms): 1,414 s on 16 vCPUs (Intel Xeon).", "optB88-vdW single points on 3 structures in the DFT code, with a search for lower electronic states (113 atoms): 441 s on 16 vCPUs (Intel Xeon).", "HSE06-D3(BJ) single points on 3 structures in the DFT code, with a search for lower electronic states (113 atoms): 761 s on 16 vCPUs (AMD EPYC).", "ωB97M-V single points on 3 structures in the DFT code, with a search for lower electronic states (113 atoms): 1,788 s on 16 vCPUs (AMD EPYC).", "r²SCAN+rVV10 force constants by finite differences in the DFT code, 13 runs (101 to 113 atoms): 78 to 1,893 s each on 16 vCPUs (AMD EPYC, Intel Xeon).", "r²SCAN+rVV10 force constants by finite differences in the DFT code, 2 runs (3 to 12 atoms): 145 to 311 s each on 8 vCPUs (AMD EPYC, Intel Xeon).", "HSE06-D3(BJ) single point, with a search for lower electronic states (113 atoms): 219 s on 16 vCPUs (AMD EPYC).", "ωB97M-V single point, with a search for lower electronic states (113 atoms): 1,459 s on 16 vCPUs (Intel Xeon).", "single points of a molecule or a capped cluster in HSE06-D3(BJ), ωB97M-V, r²SCAN+rVV10, in a triple-zeta basis, in the DFT code, 12 runs (3 to 24 atoms): 11 to 85 s each on 8 vCPUs (Intel Xeon).", "CCSD(T) of a molecule or a capped cluster in a triple-zeta basis, with MP2 in a quadruple-zeta one, in the DFT code, 2 runs (3 to 9 atoms): 13 to 72 s each on 8 vCPUs (Intel Xeon).", "CCSD(T) of a molecule or a capped cluster in a triple-zeta basis, with MP2 in a quadruple-zeta one, in the DFT code, 2 runs (12 atoms): 28 to 34 s each on 16 vCPUs (Intel Xeon).", "CCSD(T) of a molecule or a capped cluster in a triple-zeta basis, with MP2 in a quadruple-zeta one, in the DFT code, 8 runs (18 to 24 atoms): 49 to 117 s each on 32 vCPUs (AMD EPYC, Intel Xeon)."]}